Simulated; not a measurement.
{"material": "AlN with Y on 8.33% of the cation sites, with the dopants filling whole columns along c, stress-free", "series": ["AlN with 4 Y on cation sites, in a cell of 48 formula units, stress-free: the dopants' arrangement changes", "AlN with 4 X on cation sites, in a cell of 48 formula units, with the dopants filling whole columns along c, stress-free: the element X changes", "AlN with n Y on cation sites, in a cell of 48 formula units, with the dopants filling whole columns along c, stress-free: the number n changes"], "method": "Plane-wave PAW DFT in our DFT code, with static nuclei, in a neutral periodic cell of 48 formula units, Al44Y4N48. Structures were searched with the learned potential PET-MAD, which also proposed the steps, and relaxed on r²SCAN+rVV10's forces at the k-point (¼, ¼, ¼). Values in r²SCAN, PBEsol and LDA are each relaxed again in that functional, on its own lattice, and HSE06's are single points on the r²SCAN+rVV10 structures. Energies, gaps and charges are taken on four k-points that include Γ, after a search for lower electronic states, which also tries spin in the main method, and in the others if the gap is narrow. A gap is between the last filled and the first empty level there, a defect's included. The smooth cutoff is centred at 570 eV, or 510 eV in HSE06. The cell's size and c/a are free, and it keeps its hexagonal shape. Coordinations are Hoppe's effective ones, with their weighted bond lengths. The dopants' and vacancies' sites aren't searched again in the reversed state, so it can differ in energy. Uniform reversal is a climbing elastic band on which the columns of atoms along c are held in step. The atoms are otherwise free. A barrier is its top over the starting state. That top wasn't tested for a second unstable direction, so a lower way may lie beside it. The polarisation is half the charge that a reversal moves along c, by Berry phases. Those phases, and the images' and the reversed state's energies, are at (¼, ¼, ¼). The steepest slope is the field along c at which the band's own path would run downhill throughout. Nothing is relaxed in a field, so it only estimates the intrinsic coercive field. Real films switch by nuclei and moving walls, at lower fields. The free path holds no atoms, and its barrier depends on the cell's size. It was searched with PET-MAD, on which its way between the saddles rests. The other methods have only the saddle that is highest in the main one.", "known_errors": ["The checks against measurements give mean differences, for r²SCAN+rVV10 unless another method is named. Our marks were set beforehand. A value's is in brackets, and changes between compositions or stresses have to be within 50% of their size, with 80% going the right way.", "The polarisation, against the remanent one of AlScN, AlBN, AlYN, AlGdN, GaScN and ZnMgO films: 7% off on 15 values (mark 10%); the changes are 37% off; 6 of 6 go the right way. This met our marks.", "The steepest slope of a uniform reversal's energy against its polarisation, in stress-free cells, against alloy films' coercive fields: 4.0 times as large on 9 values (mark 50%). This missed our marks. In clamped AlScN it's 6 times. Films switch by nuclei and moving walls.", "That slope's relative changes, against those of coercive fields: the changes are 39% off; 12 of 14 go the right way. This met our marks.", "Barriers have no measured values. Other dopants weren't checked, nor the effects of vacancies.", "VASP's r²SCAN+rVV10 differs by 1% on 6 barriers (of 228 meV per formula unit on average).", "In undoped crystals, on 24 barriers (of 409 meV per formula unit on average), the differences from the RPA are 3% for r²SCAN+rVV10, 4% for r²SCAN, 8% for PBEsol, 4% for LDA and 2% for HSE06.", "The free path is searched twice, the second time harder, and the lower sound one is kept. ", "Our DFT code warns that the Berry phases' mesh is coarse, but 2×2×4 k-points changed 7 polarisations by 0.2% at most.", "Another quasi-random arrangement of the dopants changed 12 uniform barriers by 4% on average, and 19 meV per formula unit at most."], "starting_state": {"r²SCAN+rVV10": {"a_A": 3.161, "c_A": 5.028, "c_over_a": 1.59, "mean_u": 0.3837, "least_and_most_buckling_of_a_column_A": [0.2, 0.68], "volume_per_cation_site_A3": 21.76, "by_element": {"Al": {"coordination": 4.0, "bond_A": 1.897, "bader_charge_e": 2.5}, "Y": {"coordination": 4.2, "bond_A": 2.228, "bader_charge_e": 2.0}, "N": {"coordination": 3.8, "bond_A": 1.903, "bader_charge_e": -2.45}}}, "gap_eV": {"r²SCAN+rVV10": 4.48, "HSE06": 5.23}}, "uniform_reversal": {"by the layered hexagonal structure": {"motion": "Each buckled layer flattens, and buckles the other way.", "barrier_meV_per_formula_unit": {"r²SCAN+rVV10": 287.1, "r²SCAN": 295.9, "PBEsol": 240.0, "LDA": 242.9, "HSE06": 279.1}, "polarisation_uC_per_cm2": {"r²SCAN+rVV10": 127.7, "r²SCAN": 127.5, "PBEsol": 126.6, "LDA": 128.5}, "steepest_slope_as_a_field_there_and_back_MV_per_cm": {"r²SCAN+rVV10": [34.2, 34.1], "r²SCAN": [34.8, 34.7], "PBEsol": [29.0, 29.0], "LDA": [29.8, 29.7]}, "reversed_state's_energy_meV_per_formula_unit": {"r²SCAN+rVV10": 0.0, "r²SCAN": 0.0, "PBEsol": 0.0, "LDA": 0.0}, "r²SCAN+rVV10": {"anions'_mean_travel_against_the_cations_A": 1.169, "effective_charge_of_an_anion_over_that_travel_e": -2.97, "images": {"charge_switched_uC_per_cm2": [0.0, 7.6, 17.7, 31.9, 53.3, 84.2, 127.8, 170.7, 202.0, 223.3, 237.7, 247.8, 255.5], "energy_meV_per_formula_unit": [0.0, 18.2, 63.5, 127.0, 201.2, 263.4, 286.9, 264.2, 201.8, 128.0, 63.5, 18.3, 0.0], "largest_force_left_eV_per_A": 0.05}}, "top": {"r²SCAN+rVV10": {"a_A": 3.329, "c_A": 4.315, "c_over_a": 1.296, "mean_u": 0.5, "least_and_most_buckling_of_a_column_A": [0.0, 0.0], "volume_per_cation_site_A3": 20.71, "by_element": {"Al": {"coordination": 4.3, "bond_A": 1.949, "bader_charge_e": 2.52}, "Y": {"coordination": 5.0, "bond_A": 2.176, "bader_charge_e": 1.97}, "N": {"coordination": 4.3, "bond_A": 1.961, "bader_charge_e": -2.47}}}, "gap_eV": {"r²SCAN+rVV10": 3.2, "HSE06": 3.92}}}}, "lowest_free_path_found": {"search": "PET-MAD relaxed 10 paths, towards 1 reversed state. The one that was kept, by its r²SCAN+rVV10 top, began as the route by the layered hexagonal structure, taken by single columns. It has 20 high summits in PET-MAD, of which r²SCAN+rVV10 refined 2.", "barrier_meV_per_formula_unit": {"r²SCAN+rVV10": 82.9, "r²SCAN": 78.5, "PBEsol": 82.1, "LDA": 85.8, "HSE06": 79.5}, "r²SCAN+rVV10": {"barrier_eV_per_cell": 3.98, "barrier_over_the_lowest_uniform_one": 0.29, "columns_at_the_top": {"under a fifth of the way": 10, "on their way": 1, "over four fifths of the way": 13}}, "top": {"r²SCAN+rVV10": {"a_A": 3.162, "c_A": 5.139, "c_over_a": 1.625, "mean_u": 0.5161, "least_and_most_buckling_of_a_column_A": [-0.72, 0.72], "volume_per_cation_site_A3": 22.25, "by_element": {"Al": {"coordination": 3.9, "bond_A": 1.89, "bader_charge_e": 2.5}, "Y": {"coordination": 4.0, "bond_A": 2.216, "bader_charge_e": 2.0}, "N": {"coordination": 3.7, "bond_A": 1.896, "bader_charge_e": -2.46}}}, "gap_eV": {"r²SCAN+rVV10": 3.98, "HSE06": 4.67}}}, "changes": {"from": "AlN with Y on 8.33% of the cation sites, stress-free", "the barrier to uniform reversal by the layered hexagonal structure, in meV per formula unit": {"r²SCAN+rVV10": 69.7, "r²SCAN": 69.5, "PBEsol": 61.4, "LDA": 64.7, "HSE06": 66.4, "methods_agree_on_the_sign": "yes"}, "the barrier on the lowest free path found, in meV per formula unit": {"r²SCAN+rVV10": 8.3, "r²SCAN": 7.5, "PBEsol": 8.7, "LDA": 9.3, "HSE06": 8.1, "methods_agree_on_the_sign": "yes"}, "the polarisation that reverses by the layered hexagonal structure, in μC/cm²": {"r²SCAN+rVV10": 0.8, "r²SCAN": 0.8, "PBEsol": 0.9, "LDA": 0.8, "methods_agree_on_the_sign": "yes"}}, "r²SCAN+rVV10_structure_at_the_top_by_the_layered_hexagonal_structure": {"cell_A": [[9.988, 0.0, 0.0], [0.0, 11.533, 0.0], [0.0, 0.0, 8.629]], "fractional_positions": {"Al": "0.9969 0.0023 0.9709; 0.1627 0.2600 0.9709; 0.0034 0.1680 0.2209; 0.1649 0.4214 0.2209; 0.9969 0.0023 0.4709; 0.1627 0.2600 0.4709; 0.0034 0.1680 0.7209; 0.1649 0.4214 0.7209; 0.9966 0.4987 0.9709; 0.1621 0.7420 0.9709; 0.0031 0.6644 0.2209; 0.1553 0.9092 0.2209; 0.9966 0.4987 0.4709; 0.1621 0.7420 0.4709; 0.0031 0.6644 0.7209; 0.1553 0.9092 0.7209; 0.5021 0.2545 0.9709; 0.3301 0.1786 0.2209; 0.4979 0.4121 0.2209; 0.5021 0.2545 0.4709; 0.3301 0.1786 0.7209; 0.4979 0.4121 0.7209; 0.3335 0.4996 0.9709; 0.4956 0.7486 0.9709; 0.3283 0.6654 0.2209; 0.5044 0.9181 0.2209; 0.3335 0.4996 0.4709; 0.4956 0.7486 0.4709; 0.3283 0.6654 0.7209; 0.5044 0.9181 0.7209; 0.6717 0.0013 0.9709; 0.8351 0.2453 0.9709; 0.6665 0.1671 0.2209; 0.8373 0.4066 0.2209; 0.6717 0.0013 0.4709; 0.8351 0.2453 0.4709; 0.6665 0.1671 0.7209; 0.8373 0.4066 0.7209; 0.6699 0.4881 0.9709; 0.8446 0.7575 0.9710; 0.8379 0.9247 0.2209; 0.6699 0.4881 0.4709; 0.8446 0.7575 0.4710; 0.8379 0.9247 0.7209", "Y": "0.3290 0.0023 0.9709; 0.3290 0.0023 0.4709; 0.6709 0.6644 0.2209; 0.6709 0.6644 0.7209", "N": "0.0019 0.0053 0.2209; 0.1628 0.2571 0.2209; 0.0038 0.1675 0.4709; 0.1642 0.4235 0.4709; 0.0019 0.0053 0.7209; 0.1628 0.2571 0.7209; 0.0038 0.1675 0.9709; 0.1642 0.4235 0.9709; 0.9962 0.4991 0.2210; 0.1655 0.7446 0.2209; 0.9981 0.6614 0.4709; 0.1429 0.9021 0.4709; 0.9962 0.4991 0.7210; 0.1655 0.7446 0.7209; 0.9981 0.6614 0.9709; 0.1429 0.9021 0.9709; 0.3292 0.0045 0.2209; 0.5008 0.2486 0.2209; 0.3308 0.1921 0.4710; 0.4992 0.4181 0.4709; 0.3292 0.0045 0.7209; 0.5008 0.2486 0.7209; 0.3308 0.1921 0.9710; 0.4992 0.4181 0.9709; 0.3341 0.4993 0.2209; 0.4801 0.7579 0.2209; 0.3311 0.6646 0.4709; 0.5199 0.9087 0.4710; 0.3341 0.4993 0.7209; 0.4801 0.7579 0.7209; 0.3311 0.6646 0.9709; 0.5199 0.9087 0.9710; 0.6689 0.0021 0.2209; 0.8358 0.2432 0.2209; 0.6659 0.1674 0.4709; 0.8372 0.4095 0.4709; 0.6689 0.0021 0.7209; 0.8358 0.2432 0.7209; 0.6659 0.1674 0.9709; 0.8372 0.4095 0.9709; 0.6692 0.4745 0.2209; 0.8571 0.7645 0.2210; 0.6708 0.6621 0.4709; 0.8345 0.9221 0.4710; 0.6692 0.4745 0.7209; 0.8571 0.7645 0.7210; 0.6708 0.6621 0.9709; 0.8345 0.9221 0.9710"}}, "run_times": ["one route's r²SCAN+rVV10 relaxations and elastic bands in our DFT code, with starts and steps from PET-MAD (96 atoms): 1,082 s on 8 vCPUs (Intel Xeon).", "a search for paths with PET-MAD, and its r²SCAN+rVV10 saddles in our DFT code, 2 runs (96 atoms): 1,878 to 5,015 s each on 16 vCPUs (AMD EPYC).", "r²SCAN+rVV10 single points in our DFT code, with a search for lower electronic states and Bader charges (96 atoms): 2,435 s on 8 vCPUs (Intel Xeon).", "the phases, bands and saddle relaxed again in r²SCAN, in our DFT code, with steps from PET-MAD (96 atoms): 254 s on 8 vCPUs (AMD EPYC).", "r²SCAN single points in our DFT code, with a search for lower electronic states (96 atoms): 302 s on 8 vCPUs (Intel Xeon).", "the phases, bands and saddle relaxed again in PBEsol, in our DFT code, with steps from PET-MAD (96 atoms): 337 s on 8 vCPUs (AMD EPYC).", "PBEsol single points in our DFT code, with a search for lower electronic states (96 atoms): 153 s on 8 vCPUs (Intel Xeon).", "the phases, bands and saddle relaxed again in LDA, in our DFT code, with steps from PET-MAD (96 atoms): 494 s on 8 vCPUs (Intel Xeon).", "LDA single points in our DFT code, with a search for lower electronic states (96 atoms): 75 s on 8 vCPUs (Intel Xeon).", "HSE06 single points in our DFT code, with a search for lower electronic states (96 atoms): 31 s on one H100.", "r²SCAN+rVV10 single points in our DFT code, with a search for lower electronic states and Berry phases (96 atoms): 570 s on 8 vCPUs (Intel Xeon).", "r²SCAN single points in our DFT code, with a search for lower electronic states and Berry phases (96 atoms): 580 s on 8 vCPUs (Intel Xeon).", "PBEsol single points in our DFT code, with a search for lower electronic states and Berry phases (96 atoms): 236 s on 8 vCPUs (Intel Xeon).", "LDA single points in our DFT code, with a search for lower electronic states and Berry phases (96 atoms): 100 s on 8 vCPUs (Intel Xeon)."]}